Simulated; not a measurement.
{"step": "OC(O)CHC(O)O* → OC(O)CHCO* + O*", "face": "Pt(111)", "about": "Part of a network of reactions for the thermal atomic layer deposition of Pt on itself. The slab was cut from the crystal at rev-vdW-DF2's lattice (a = 3.954 Å), and is 6.8 Å thick, with its lowest 50% of atoms held. In rev-vdW-DF2's tests of this slab with Cl, CO and an adatom, a finer k-mesh than the energies' moved an energy of adsorption by up to 0.02 eV (1.5%), a wider cell (where the site was the same) by 0.03 eV (1.7%), and more held layers by 0.04 eV (2.7%), where the percentages are of those energies' mean size.", "method": "Plane-wave PAW DFT in our DFT code. rev-vdW-DF2 made the structures and vibrations, from starts that learned potentials proposed, and r²SCAN+rVV10, optB88-vdW and RPBE are single points on those structures. optB88-vdW is close kin to rev-vdW-DF2, so their agreement shows little, and RPBE has no dispersion, so it binds large fragments too weakly. A star marks what is adsorbed. Each fragment is alone in its cell on a clean face, where a film that grows is crowded and rough. Energies are electronic, with no zero-point energy unless they say so. The slab is Pt76, with its lowest 38 atoms held, in a cell of 1.29 nm² by 25 Å, with a dipole correction. Its k-mesh is 2×2 shifted for structures and 3×3 shifted for energies, which are extrapolated from a Gaussian smearing of 0.2 eV. Each energy had a search for lower electronic states. rev-vdW-DF2's also tested for a magnet, and the other methods have spin only where it found one. Wavenumbers are with the slab held still, so by the reduced mass the stretch of a bond to one of its atoms is too low, by up to about half where that atom is much the lighter. Reactants and products are each at their lowest found, and apart, from runs that aren't among those timed here. Atoms count as bonded within 1.22 times the sum of their covalent radii plus 0.1 Å, and hollows of different stacking aren't told apart.", "search": "The learned potential PET-MAD began 18 scans and 40 guesses with the bonds half made, and refined the lowest, which it also tried at 24 other places. Another learned potential climbed from 32 copies of the lowest tops. DFT tried 4 of the lowest paths, and a lower one may exist. Moves between sites and conformers are taken to be faster than the step. One calculator jumped between all these structures, which is the likely cause of any warning on its trajectory's energy.", "known_errors": ["Against 15 barriers of small molecules on Ru, Rh, Ir and NiAl, derived from measurements (three are those of functionals that match molecular beams, one of them RPBE), the mean absolute error was 0.41 eV (46% of the mean size) in rev-vdW-DF2, 0.50 (55%) in r²SCAN+rVV10, 0.35 (39%) in optB88-vdW and 0.16 (18%) in RPBE. On average rev-vdW-DF2 put the 7 from the gas 0.56 eV (77%) too low, the 5 splittings on the surface 0.29 eV (31%) too low and the 3 recombinations 0.28 eV (22%) too high. In rev-vdW-DF2, 29 differences between them of over 0.2 eV (0.87 on average) were 58% off, and 86% had the right sign. So rev-vdW-DF2 missed our pass mark (0.2 eV and 25%, with differences under 50% off and 85% right in sign). RPBE met it. Trends between faces are barely tested. No measured case had a halogen, a precursor or a large ligand, or was on Mo or a silicide.", "A random 162 steps were searched again on PET-MAD alone, about three times as hard and from another seed. In rev-vdW-DF2 its top was over 0.1 eV lower (about 14% of a typical barrier) in 24, and that much higher in 11. Only 10 of the lower ones were converged saddles that lead to the products, and those were at most 0.5 eV lower.", "As a test of the program alone, VASP made r²SCAN+rVV10 single points on the same structures for 1099 steps of smaller fragments without spin. Its barriers differed from our DFT code's by a mean 0.004 eV (0.6% of their mean size), and by at most 0.03."], "outcome": "The top is a saddle that was converged on DFT's forces, with a negative curvature along its mode. DFT relaxations from its two sides gave the structures before and after it. Those could stop at 0.05 eV/Å, so either may be a shelf and no true minimum.", "top_above_the_reactants_eV": {"rev-vdW-DF2": 0.98, "r²SCAN+rVV10": 1.16, "optB88-vdW": 0.98, "RPBE": 0.98, "range": "0.18 eV, 18% of their mean size (0.18 eV without RPBE)"}, "reaction_energy_eV": {"rev-vdW-DF2": 0.01, "r²SCAN+rVV10": 0.04, "optB88-vdW": 0.0, "RPBE": -0.07, "range": "0.11 eV, of values near zero (0.04 eV without RPBE)", "signs": "differ, but only by RPBE's"}, "rates": {"about": "By transition-state theory, at kT/h over the highest in free energy of the top and the two sides, with no tunnelling, diffusion or count of equivalent paths. Where two fragments meet, a constant is per site, and is to be multiplied by both coverages. The adsorbate's atoms vibrate harmonically on a rigid slab, with imaginary modes and those under 50 cm⁻¹ raised to that, which understates the entropy of what is loosely bound.", "°C": [200, 300, 400], "forward": {"rev-vdW-DF2_zero_point_change_to_the_top_eV": -0.07, "rev-vdW-DF2_prefactor_over_the_top_at_300_°C_per_s": "7.5e+12", "log10_rate_constant_per_s": {"rev-vdW-DF2": [3.1, 4.9, 6.1], "r²SCAN+rVV10": [1.2, 3.3, 4.8], "optB88-vdW": [3.1, 4.9, 6.1], "RPBE": [3.2, 4.9, 6.2], "range": [2.0, 1.6, 1.4], "range_without_RPBE": [1.9, 1.6, 1.3]}}, "backward": {"rev-vdW-DF2_zero_point_change_to_the_top_eV": -0.03, "rev-vdW-DF2_prefactor_over_the_top_at_300_°C_per_s": "3.8e+12", "log10_rate_constant_per_s": {"rev-vdW-DF2": [2.5, 4.3, 5.5], "r²SCAN+rVV10": [0.9, 3.0, 4.4], "optB88-vdW": [2.5, 4.3, 5.5], "RPBE": [1.7, 3.6, 5.0], "range": [1.6, 1.3, 1.1], "range_without_RPBE": [1.6, 1.3, 1.1]}}}, "in_rev-vdW-DF2": {"apart": {"OC(O)CHC(O)O*": "O to 1 Pt (×3); C to 1 Pt", "O*": "O to 3 Pt", "OC(O)CHCO*": "C to 1 Pt (×2); O to 1 Pt"}, "along_the_path": {"before": {"eV_against_the_top_on_the_structures_mesh": -0.98, "parting_C2–O3_Å": 1.29, "bonded": "O to 1 Pt (×3); C to 1 Pt"}, "top": {"eV_against_the_top_on_the_structures_mesh": 0.0, "parting_C2–O3_Å": 1.92, "bonded": "C to 1 Pt (×2); O to 2 Pt; O to 1 Pt"}, "after": {"eV_against_the_top_on_the_structures_mesh": -0.38, "parting_C2–O3_Å": 2.52, "bonded": "C to 1 Pt (×2); O to 3 Pt; O to 1 Pt"}}, "at_the_top": {"bonds_to_the_slab_Å": {"C2–Pt(s)": [2.13], "O3–Pt(s)": [2.01, 2.08], "C4–Pt(s)": [2.09], "O7–Pt(s)": [2.04]}, "own_bonds_Å": {"O1–C2": 1.19, "C2–C4": 1.52, "C4–H5": 1.1, "C4–C6": 1.53, "C6–O7": 1.32, "C6–O8": 1.22}, "bader_charge_e": -1.01, "bader_charges_e": {"O1": -1.02, "C2": 1.05, "O3": -0.68, "C4": -0.05, "H5": 0.11, "C6": 1.6, "O7": -0.96, "O8": -1.04}, "work_function_eV": {"clean": 5.95, "with_it": 6.67}, "d_band_centre_of_the_bonded_atoms_when_clean_eV": -2.18, "largest_move_of_a_slab_atom_Å": 0.19, "wavenumbers_cm-1": "259i 68 118 132 161 201 231 293 319 320 388 488 528 620 667 726 839 852 987 1124 1159 1652 1729 2984", "structure_Å": "O1 0.00 0.00 2.83; C2 -0.34 0.81 2.02; O3 -2.11 0.39 1.44; C4 -0.27 2.33 2.04; H5 -1.12 2.73 2.62; C6 1.06 2.69 2.73; O7 2.19 2.42 2.10; O8 1.04 3.14 3.85; Pt(s) 0.12 0.41 -0.02; Pt(s) -2.28 -1.19 0.10; Pt(s) -2.73 1.68 0.03; Pt(s) -0.37 3.20 0.14; Pt(s) 2.27 2.17 0.07"}}, "run_times": ["a search for a fragment's poses with the learned potential PET-MAD (84 atoms): 589 s on 16 vCPUs (Intel Xeon).", "a search for a step's saddles with the learned potential PET-MAD (84 atoms): 1,147 s on 16 vCPUs (AMD EPYC).", "rev-vdW-DF2 search for a saddle and its ends in our DFT code, with the learned potential PET-MAD choosing the steps, 2 runs (84 atoms): 959 to 1,087 s each on 16 vCPUs (AMD EPYC, Intel Xeon).", "rev-vdW-DF2 relaxation of a slab in our DFT code (76 atoms): 85 s on 16 vCPUs (Intel Xeon).", "rev-vdW-DF2 single point on a slab in our DFT code, with a search for lower electronic states, 3 runs (76 to 84 atoms): 26 to 585 s each on 16 vCPUs (AMD EPYC, Intel Xeon).", "r²SCAN+rVV10 single point on a slab in our DFT code, with a search for lower electronic states, 2 runs (76 to 84 atoms): 201 to 536 s each on 16 vCPUs (AMD EPYC, Intel Xeon).", "optB88-vdW single point on a slab in our DFT code, with a search for lower electronic states, 2 runs (76 to 84 atoms): 106 to 198 s each on 16 vCPUs (AMD EPYC, Intel Xeon).", "RPBE single point on a slab in our DFT code, with a search for lower electronic states, 2 runs (76 to 84 atoms): 88 to 224 s each on 16 vCPUs (Intel Xeon).", "searches for saddles and their ends with a learned potential, and not DFT (84 atoms): 20 s on one shared H100.", "rev-vdW-DF2 force constants of an adsorbate by finite differences in our DFT code, 2 runs (84 atoms): 484 to 1,908 s each on 16 vCPUs (AMD EPYC, Intel Xeon)."]}